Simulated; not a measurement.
{"formula": "SrGeVO5", "space_group": "C2/c", "property": "phonon spectrum", "method": {"name": "harmonic phonons by finite displacements in r²SCAN+U", "program": "Our DFT code for the forces and phonopy 4.13 for the interpolation, with our own scripts for the force constants and sums", "known_error": "In our tests of r²SCAN, 11 of 136 crystals with a measured structure had an imaginary mode, and in 7 crystals whose lowest mode was at 20i to 73i cm⁻¹, VASP's lay within 9 cm⁻¹ of it."}, "notes": ["The force constants are from frozen waves at 6 distinct wavevectors, on a superlattice that is at least 11 Å across.", "The LO–TO splitting is from Born charges and ε∞ found by perturbation theory in our DFT code with PBEsol+U, on the crystal as relaxed in PBEsol+U, with a U of 2.4 eV on V, so the longitudinal modes and the highest frequency are less sure than the rest.", "The zone's boundary is listed only where a wave doubles the cell.", "The dispersion's lines are in the reciprocal axes of the conventional cell, and run from Γ up to the wave that doubles the primitive cell. A point with * is interpolated, which is least sure for the lowest branches, and can make a real mode imaginary. At ζ = 0 the longitudinal modes have their shift for that direction.", "A negative frequency is an imaginary one.", "Wavevectors q are in the reciprocal axes of the conventional cell. After ≡ comes the shortest equivalent one.", "The remaining notes are on the crystal's structure and ground state.", "r²SCAN+U can choose the wrong magnetic order, or give one to a crystal that really has none.", "A U can give moments to a compound with one d electron that really has none, as it does the metal SrVO₃, and VO₂, whose ions really pair."], "caution": "Some of these results are doubtful; see the notes after them.", "structure": {"cell": {"a": 6.762, "b": 9.075, "c": 7.069, "beta": 112.95}, "sites": [["Sr", "4e", 0, 0.3318, 0.25], ["Ge", "4e", 0, 0.6884, 0.25], ["V", "4a", 0, 0, 0], ["O", "4e", 0, 0.0521, 0.25], ["O", "8f", 0.1007, 0.2028, 0.6024], ["O", "8f", 0.194, 0.4319, 0.9171]], "relaxed_in": "r²SCAN+U (U = 1 eV on V)", "starting_structure": "a calculated one from the Alexandria database"}, "values": {"has_imaginary_modes": true, "most_imaginary_frequency_cm-1": -261, "most_imaginary_at": "Γ", "highest_frequency_cm-1": 866, "optical_frequencies_at_gamma_cm-1": [-261, 62, 100, 115, 131, 158, 165, 168, 195, 203, 215, 215, 242, 246, 247, 254, 293, 295, 297, 316, 319, 334, 334, 346, 346, 392, 400, 405, 412, 424, 424, 439, 453, 468, 484, 553, 636, 675, 703, 711, 721, 730, 789, 805, 863], "frequencies_at_zone_boundary_cm-1": {"q = (1, 0, 0) ≡ (0, 1, 0)": [-259, 48, 68, 100, 122, 125, 131, 145, 154, 155, 168, 195, 208, 234, 237, 245, 251, 253, 257, 263, 274, 283, 307, 308, 330, 333, 347, 366, 370, 374, 402, 429, 439, 441, 463, 468, 486, 490, 560, 623, 686, 721, 721, 732, 785, 792, 821, 854], "q = (1/2, 1/2, 0)": [-257, 56, 84, 86, 120, 122, 136, 138, 159, 161, 165, 182, 182, 210, 225, 230, 242, 248, 265, 269, 291, 300, 313, 318, 320, 330, 352, 367, 385, 403, 407, 410, 429, 447, 458, 472, 482, 485, 569, 669, 678, 715, 716, 724, 780, 800, 806, 863], "q = (1/2, 1/2, 1/2)": [46, 86, 108, 112, 124, 127, 137, 152, 160, 175, 182, 196, 199, 204, 243, 247, 248, 263, 265, 280, 288, 292, 315, 325, 337, 346, 366, 370, 374, 403, 412, 412, 420, 432, 442, 444, 499, 516, 596, 632, 689, 709, 722, 733, 778, 789, 833, 858], "q = (0, 0, 1/2)": [65, 65, 85, 85, 122, 122, 135, 135, 178, 178, 210, 210, 215, 215, 238, 238, 246, 246, 263, 263, 298, 298, 324, 324, 345, 345, 391, 391, 394, 394, 399, 399, 433, 433, 453, 453, 494, 494, 638, 638, 693, 693, 722, 722, 793, 793, 853, 853], "q = (1, 0, 1/2) ≡ (0, 1, 1/2)": [81, 81, 112, 112, 124, 124, 139, 139, 168, 168, 203, 203, 219, 219, 247, 247, 253, 253, 268, 268, 283, 283, 315, 315, 337, 337, 354, 354, 391, 391, 406, 406, 433, 433, 465, 465, 490, 490, 596, 596, 701, 701, 727, 727, 788, 788, 843, 843]}, "dispersion_cm-1": {"(ζ, 0, 0)": {"ζ = 0": [-261, 0, 0, 0, 62, 105, 115, 131, 158, 165, 168, 203, 209, 215, 215, 242, 246, 247, 254, 295, 297, 305, 319, 334, 334, 346, 346, 379, 392, 400, 405, 412, 424, 439, 446, 453, 484, 506, 553, 636, 703, 711, 716, 730, 789, 796, 805, 863], "ζ = 1/2*": [-257, 64, 77, 79, 101, 117, 142, 158, 161, 164, 164, 183, 198, 204, 213, 225, 240, 256, 258, 281, 292, 306, 311, 319, 322, 330, 351, 366, 381, 396, 405, 418, 422, 443, 445, 469, 481, 514, 558, 668, 682, 716, 717, 723, 786, 794, 809, 861], "ζ = 1": [-259, 48, 68, 100, 122, 125, 131, 145, 154, 155, 168, 195, 208, 234, 237, 245, 251, 253, 257, 263, 274, 283, 307, 308, 330, 333, 347, 366, 370, 374, 402, 429, 439, 441, 463, 468, 486, 490, 560, 623, 686, 721, 721, 732, 785, 792, 821, 854]}, "(0, ζ, 0)": {"ζ = 0": [-261, 0, 0, 0, 62, 100, 115, 131, 158, 165, 170, 195, 204, 215, 215, 242, 246, 254, 288, 293, 297, 298, 316, 319, 334, 334, 346, 387, 392, 400, 412, 424, 424, 428, 439, 468, 484, 493, 570, 636, 675, 711, 721, 730, 789, 798, 805, 863], "ζ = 1/2*": [-260, 19, 59, 81, 101, 128, 130, 133, 143, 162, 166, 183, 203, 223, 230, 234, 244, 248, 260, 280, 293, 300, 313, 321, 322, 338, 359, 368, 376, 388, 410, 418, 431, 445, 464, 468, 470, 494, 566, 629, 681, 714, 722, 730, 783, 796, 817, 859], "ζ = 1": [-259, 48, 68, 100, 122, 125, 131, 145, 154, 155, 168, 195, 208, 234, 237, 245, 251, 253, 257, 263, 274, 283, 307, 308, 330, 333, 347, 366, 370, 374, 402, 429, 439, 441, 463, 468, 486, 490, 560, 623, 686, 721, 721, 732, 785, 792, 821, 854]}, "(0, 0, ζ)": {"ζ = 0": [0, 0, 0, 62, 89, 115, 131, 147, 158, 168, 190, 203, 205, 215, 215, 242, 246, 247, 254, 295, 296, 297, 317, 334, 334, 340, 346, 392, 400, 405, 412, 417, 424, 439, 453, 454, 484, 553, 627, 636, 683, 703, 711, 730, 789, 804, 805, 863], "ζ = 1/4*": [33, 49, 75, 76, 109, 120, 125, 147, 169, 175, 202, 208, 210, 214, 221, 240, 243, 248, 248, 281, 298, 301, 318, 331, 343, 346, 350, 389, 396, 397, 401, 428, 428, 444, 449, 451, 488, 526, 633, 636, 686, 699, 715, 728, 791, 795, 826, 865], "ζ = 1/2": [65, 65, 85, 85, 122, 122, 135, 135, 178, 178, 210, 210, 215, 215, 238, 238, 246, 246, 263, 263, 298, 298, 324, 324, 345, 345, 391, 391, 394, 394, 399, 399, 433, 433, 453, 453, 494, 494, 638, 638, 693, 693, 722, 722, 793, 793, 853, 853]}}, "density_of_states": {"bin_width_cm-1": 50, "percent_of_modes": [1, 5, 9, 9, 10, 9, 10, 8, 9, 5, 2, 1, 2, 3, 6, 4, 2, 2], "percent_imaginary": 1.0}, "mean_frequency_cm-1": null, "zero_point_energy_meV_per_atom": null, "vibrational_entropy_J_per_K_mol_atoms": null, "isochoric_heat_capacity_J_per_K_mol_atoms": null}, "ground_state": {"method": "r²SCAN+U", "program": "our DFT code", "energy_above_hull_meV_per_atom": 1, "magnetic_order": "antiferromagnetic"}, "notes_on_the_results": {"notes": ["There are imaginary modes at 3 of the 6 wavevectors that were calculated. The lowest calculated mode is 261i cm⁻¹ at Γ. It has 69% of its kinetic energy on V and 28% on O, and moves the atoms mostly along c. So the crystal, as calculated, would distort at 0 K.", "The optical frequencies at Γ are without the shift of the longitudinal modes, which takes none above the highest.", "The sums over the modes don't count as values, since they need every mode to be real. With every imaginary mode, which is 1.0% of all, taken as a real one of the same size, the sums over the zone give a mean frequency of 371 cm⁻¹, a zero-point energy of 69.0 meV per atom, and at 298 K an entropy of 19.1 and a heat capacity of 18.8 J/(K·mol of atoms). The lowest gap in the spectrum runs from 737 to 777 cm⁻¹.", "The forces are those of its calculated antiferromagnetic order at 0 K."]}, "run_times": {"this_property": ["Our DFT code, r²SCAN+U single point, 122 runs (spin-polarised): from 63 s (32 atoms, 144 k-points) to 7.0 min (64 atoms, 72 k-points) on 16 vCPUs (AMD EPYC), summing to 6.8 h.", "Our DFT code, PBEsol+U single point, 2 runs (32 atoms, 24 k-points, spin-polarised): 29 to 34 s each on 4 vCPUs (AMD EPYC).", "Our DFT code, PBEsol+U single point, 2 runs (32 atoms, spin-polarised): 20 s (100 k-points) and 26 s (128 k-points) on 16 vCPUs (AMD EPYC).", "Our DFT code, PBEsol+U search for the lowest filling of the orbitals (32 atoms, 8 k-points, spin-polarised, light settings): 3.3 min on 4 vCPUs (AMD EPYC).", "Our DFT code, PBEsol+U relaxation (32 atoms, 48 k-points, spin-polarised, 6 steps): 25 s on 16 vCPUs (AMD EPYC).", "Our DFT code, PBEsol+U single point with band energies, 3 runs (32 atoms, 100 k-points, spin-polarised): from 19 s (bands at 21 k-points) to 51 s (bands at 123 k-points) on 16 vCPUs (AMD EPYC), summing to 99 s.", "Our DFT code, PBEsol+U DFPT permittivity and Born charges with their ground state (32 atoms, 60 k-points, further k-points of its own for the field's response, spin-polarised): 2.5 min on 16 vCPUs (AMD EPYC).", "phonopy, phonon spectrum and thermal properties from given force constants (16 atoms): 6 s on 4 vCPUs (AMD EPYC).", "phonopy, phonon density of states from given force constants (16 atoms): 3 s on 4 vCPUs (AMD EPYC).", "phonopy, phonon dispersion from given force constants (16 atoms): 2 s on 4 vCPUs (AMD EPYC).", "Together these used 111 vCPU-hours."]}}